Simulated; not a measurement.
{"material": "TiB on GaP(001)", "family": "metallic compounds on III–V and II–VI semiconductors", "design": {"semiconductor": "GaP", "face": "(001)", "contact": "TiB"}, "name": "TiB on GaP(001)", "semiconductor": "GaP", "semiconductor_face": "(001)", "contact": "TiB", "contact_structure": "relaxed from COD 9008946", "contact_space_group": "Pnma", "spin": "none, so any magnetic order is left out", "terminating_element": null, "segregated_element": null, "method": "Periodic cells of alternating semiconductor and contact, each with two interfaces and its own orientation of the contact, which takes the strain. The learned potential PET-MAD chose each cell's endings and arrangement. Our DFT code then relaxed all but the semiconductor's middle in r²SCAN (PAW, 480 eV). A barrier joins r²SCAN's Fermi level to the bulk's HSE06 band edges through the electrostatic potential in that middle, with spin–orbit coupling in the valence edge. It and the interface energy are means of the cell's two interfaces. The interface energy is against the bulk semiconductor and the strained contact, whose strain energy is the learned potential's, at the chemical potentials given, and against the pure element for any added atoms. A relaxation has settled once its forces are under 0.12 eV/Å and the next step promises under 0.03 eV, or once they are under 0.35 eV/Å and two steps have gained under 0.03 eV.", "check_against_measurements": {"summary": "This method failed its comparison with measurements on such contacts. Against 47 published barriers of cleanly laid contacts on III–V crystals, nearly all pure metals and two on an antimony-covered face, it was 0.30 eV off (root mean square), and 0.19 eV too low on average. The difference between two contacts on one crystal was 0.22 eV off, which is worse than the 0.17 eV of predicting none, though the difference between two semiconductors under one metal did beat that. These compounds, the ordered alloys and interface energies are unchecked. So these values are this method's, and aren't known to be a real contact's.", "properties": {}}, "notes": ["every interface is clean and at 0 K; the search lets the outer 3 to 4 Å of each crystal mix, which for a reactive metal can take up most or all of the contact, as that may be only 11 Å thick", "the search is short and can miss the lowest arrangement, and the barriers have no image lowering or band bending", "the k-mesh is shifted to leave out the zone's centre, so states at a band's very edge aren't sampled; a negative barrier means that the Fermi level lies in the band, and its size is rough", "VASP supplied the band edges' small steps from the k-mesh to the true extrema, and the spin–orbit shift"], "caution": "Some of these results are doubtful; see the notes after them.", "electron_barrier_eV": 1.02, "hole_barrier_eV": 1.21, "hse06_band_gap_eV": 2.23, "interface_energy_J_per_m2": 1.06, "values_are": "means over the cells", "cells_without_a_result": 0, "barrier_standard_error_eV": 0.08, "barrier_standard_error_is": "from the 0.14 eV by which such a contact's cells usually scatter", "chemical_potentials_against_the_elements_eV": {"Ga": -0.53, "P": -0.53, "Ti": -0.9, "B": -0.9}, "cells": [{"contact_face": "(001)", "contact_strains_percent": [-0.0, -0.1], "area_angstrom2": 74.3, "formula": "B52Ga41P44Ti58", "electron_barrier_eV": 1.03, "hole_barrier_eV": 1.21, "interface_energy_J_per_m2": 1.29, "rough_electron_barriers_at_the_semiconductors_upper_and_lower_faces_from_the_field_in_its_middle_eV": [0.83, 1.23], "k_mesh": [4, 4, 1], "largest_force_eV_per_angstrom": 0.105, "relaxation_settled": true, "thickest_mixed_layer_angstrom": 0.9, "contact_atoms": 110, "contact_atoms_over_3.6_angstrom_from_the_semiconductors": 70, "structure_from_the_learned_potential": {"lattice_angstrom": [[3.854, 7.707, 0.0], [-7.707, 3.854, 0.0], [2.012, -3.386, 38.959]], "species": ["Ti", "Ti", "Ti", "Ti", "B", "B", "B", "B", "B", "B", "B", "B", "Ti", "Ti", "Ti", "Ti", "Ti", "P", "Ti", "Ti", "Ti", "P", "P", "P", "P", "Ga", "Ga", "Ga", "Ga", "Ga", "Ga", "P", "P", "P", "P", "P", "Ga", "Ga", "Ga", "Ga", "Ga", "P", "P", "P", "P", "P", "Ga", "Ga", "Ga", "Ga", "Ga", "P", "P", "P", "P", "P", "Ga", "Ga", "Ga", "Ga", "Ga", "P", "P", "P", "P", "P", "Ga", "Ga", "Ga", "Ga", "Ga", "P", "P", "P", "P", "P", "Ga", "Ga", "Ga", "Ga", "Ga", "P", "P", "P", "P", "P", "Ga", "Ga", "Ga", "Ga", "Ga", "P", "P", "P", "P", "P", "Ga", "Ga", "Ga", "Ga", "Ga", "Ti", "P", "P", "Ti", "P", "P", "B", "Ti", "Ti", "B", "Ti", "B", "B", "Ti", "Ti", "Ti", "Ti", "B", "Ti", "B", "B", "B", "B", "B", "B", "B", "Ti", "Ti", "Ti", "Ti", "Ti", "Ti", "Ti", "Ti", "B", "B", "B", "B", "B", "B", "B", "B", "Ti", "Ti", "Ti", "Ti", "Ti", "Ti", "Ti", "Ti", "B", "B", "B", "B", "B", "B", "B", "B", "Ti", "Ti", "Ti", "Ti", "Ti", "Ti", "Ti", "Ti", "B", "B", "B", "B", "B", "B", "B", "B", "Ti", "Ti", "Ti", "Ti", "Ti", "Ti", "Ti", "Ti", "B", "B", "B", "B", "B", "B", "B", "B", "Ti", "Ti", "Ti", "Ti"], "cartesian_positions_angstrom": [[-4.941, 4.346, -13.606], [-2.063, 5.311, -13.585], [0.819, 6.269, -13.546], [-3.979, 11.05, -13.516], [-4.09, 6.516, -13.509], [0.761, 1.688, -13.478], [-1.185, 7.492, -13.465], [1.714, 8.429, -13.433], [-2.761, 7.314, -12.674], [-5.628, 6.372, -12.678], [0.154, 8.286, -12.64], [-0.785, 1.501, -12.608], [-4.818, 8.5, -12.452], [0.088, 3.706, -12.444], [-2.751, 2.712, -12.364], [-1.84, 9.477, -12.37], [-6.6, 4.872, -11.27], [-4.601, 3.625, -11.255], [-1.012, 6.79, -11.234], [-3.857, 5.806, -11.209], [1.928, 7.732, -11.19], [0.972, 5.434, -11.033], [-3.103, 8.006, -10.8], [-0.836, 2.314, -10.689], [-0.097, 8.953, -10.46], [-3.648, 10.266, -10.425], [-2.419, 5.71, -8.968], [-5.228, 5.791, -8.93], [2.166, 5.775, -8.852], [-2.227, 1.919, -8.758], [-1.847, 9.624, -8.693], [-5.753, 7.693, -7.569], [-1.964, 3.867, -7.512], [1.892, 7.678, -7.473], [-5.714, 3.933, -7.479], [-1.956, 7.6, -7.504], [-0.048, 7.694, -6.112], [-3.842, 3.856, -6.085], [-3.866, 7.715, -6.126], [0.033, 0.011, -6.135], [0.014, 3.851, -6.172], [-3.854, 1.927, -4.769], [-3.854, 5.781, -4.769], [-3.854, 9.634, -4.769], [0.0, 1.927, -4.769], [0.0, 5.781, -4.769], [1.927, 5.781, -3.406], [-1.927, 1.927, -3.406], [-1.927, 5.781, -3.406], [-1.927, 9.634, -3.406], [-5.781, 5.781, -3.406], [1.927, 7.708, -2.044], [-1.927, 3.854, -2.044], [-1.927, 7.708, -2.044], [-5.781, 3.854, -2.044], [1.927, 3.854, -2.044], [-3.854, 7.708, -0.681], [0.0, 0.0, -0.681], [0.0, 3.854, -0.681], [0.0, 7.708, -0.681], [-3.854, 3.854, -0.681], [-3.854, 9.634, 0.681], [0.0, 1.927, 0.681], [0.0, 5.781, 0.681], [0.0, 9.634, 0.681], [-3.854, 5.781, 0.681], [-1.927, 5.781, 2.044], [-1.927, 9.634, 2.044], [-5.781, 5.781, 2.044], [1.927, 5.781, 2.044], [-1.927, 1.927, 2.044], [-1.927, 7.708, 3.406], [-5.781, 3.854, 3.406], [1.927, 3.854, 3.406], [1.927, 7.708, 3.406], [-1.927, 3.854, 3.406], [0.0, 3.854, 4.769], [0.0, 7.708, 4.769], [-3.854, 3.854, 4.769], [-3.854, 7.708, 4.769], [-3.854, 11.561, 4.769], [-0.043, 5.773, 6.119], [0.022, 9.662, 6.147], [-3.878, 5.777, 6.154], [-3.814, 9.628, 6.132], [0.003, 1.915, 6.155], [1.921, 5.766, 7.389], [-1.913, 1.974, 7.518], [-1.887, 9.708, 7.513], [-1.956, 5.753, 7.512], [-5.798, 5.729, 7.541], [1.976, 7.68, 8.755], [1.726, 3.872, 8.79], [-1.705, 7.748, 8.85], [-2.041, 3.881, 8.98], [-5.758, 3.828, 9.038], [-3.858, 7.599, 9.576], [0.318, 7.133, 10.246], [3.787, 7.657, 10.269], [-3.835, 3.751, 10.539], [-0.813, 4.741, 10.775], [1.583, 3.661, 11.336], [-4.093, 6.136, 11.409], [-4.023, 9.201, 11.572], [-1.975, 7.728, 11.714], [0.052, 1.985, 12.246], [0.719, 8.621, 12.229], [-3.667, 2.911, 12.695], [-5.594, 4.341, 12.757], [2.993, 7.337, 12.751], [-0.588, 3.872, 12.77], [0.149, 6.103, 12.778], [-2.678, 9.826, 12.855], [2.174, 5.123, 12.864], [-2.644, 5.009, 12.886], [-3.735, 7.94, 13.806], [-1.79, 2.294, 13.911], [-0.93, 9.005, 13.983], [-1.693, 6.797, 14.048], [1.217, 3.309, 14.067], [1.155, 7.829, 14.142], [0.272, 1.119, 14.162], [-4.555, 5.796, 14.238], [2.746, 8.003, 14.963], [-3.001, 5.984, 14.98], [-0.153, 6.979, 14.979], [-5.897, 5.047, 15.013], [-3.911, 3.774, 15.062], [-2.969, 10.606, 15.062], [-0.973, 4.776, 15.075], [1.899, 5.815, 15.089], [-0.051, 1.956, 16.267], [0.886, 8.695, 16.245], [-4.844, 6.749, 16.278], [-1.996, 7.695, 16.242], [-2.059, 3.131, 16.362], [-1.12, 9.871, 16.353], [0.85, 4.107, 16.367], [-3.986, 8.923, 16.363], [-0.728, 3.967, 17.273], [-3.628, 2.996, 17.263], [2.167, 4.936, 17.274], [-2.665, 9.741, 17.259], [-2.734, 5.161, 17.383], [-5.631, 4.2, 17.384], [0.15, 6.139, 17.376], [3.036, 7.114, 17.37], [-1.777, 2.278, 18.536], [-0.818, 9.021, 18.533], [1.119, 3.247, 18.542], [-3.7, 8.057, 18.537], [0.234, 1.072, 18.643], [1.194, 7.816, 18.642], [-4.582, 5.883, 18.645], [-1.694, 6.848, 18.644], [-3.023, 6.021, 19.556], [-5.914, 5.058, 19.556], [-0.134, 6.986, 19.552], [2.756, 7.95, 19.551], [-1.014, 4.814, 19.669], [-3.906, 3.848, 19.667], [1.876, 5.78, 19.669], [-2.946, 10.594, 19.67], [-0.051, 1.924, 20.822], [0.911, 8.666, 20.821], [-4.868, 6.742, 20.825], [-1.978, 7.704, 20.826], [-2.06, 3.133, 20.932], [-1.098, 9.874, 20.935], [0.832, 4.097, 20.937], [-3.986, 8.911, 20.941], [-0.732, 3.961, 21.842], [-3.623, 2.996, 21.84], [2.16, 4.923, 21.848], [-2.657, 9.739, 21.846], [-2.742, 5.172, 21.953], [-5.631, 4.205, 21.952], [0.152, 6.131, 21.958], [3.043, 7.092, 21.956], [-1.776, 2.281, 23.103], [-0.818, 9.02, 23.115], [1.111, 3.25, 23.115], [-3.702, 8.065, 23.126], [0.232, 1.071, 23.212], [1.199, 7.809, 23.217], [-4.59, 5.901, 23.221], [-1.697, 6.857, 23.232], [-3.029, 6.026, 24.14], [-5.919, 5.065, 24.127], [-0.13, 6.984, 24.138], [2.763, 7.949, 24.124], [-1.03, 4.84, 24.221], [-3.919, 3.863, 24.201], [1.876, 5.794, 24.243], [-2.946, 10.613, 24.251]]}, "structure_relaxed_in_r2scan": {"lattice_angstrom": [[3.854, 7.707, 0.0], [-7.707, 3.854, 0.0], [2.017, -3.389, 38.913]], "species": ["Ti", "Ti", "Ti", "Ti", "B", "B", "B", "B", "B", "B", "B", "B", "Ti", "Ti", "Ti", "Ti", "Ti", "P", "Ti", "Ti", "Ti", "P", "P", "P", "P", "Ga", "Ga", "Ga", "Ga", "Ga", "Ga", "P", "P", "P", "P", "P", "Ga", "Ga", "Ga", "Ga", "Ga", "P", "P", "P", "P", "P", "Ga", "Ga", "Ga", "Ga", "Ga", "P", "P", "P", "P", "P", "Ga", "Ga", "Ga", "Ga", "Ga", "P", "P", "P", "P", "P", "Ga", "Ga", "Ga", "Ga", "Ga", "P", "P", "P", "P", "P", "Ga", "Ga", "Ga", "Ga", "Ga", "P", "P", "P", "P", "P", "Ga", "Ga", "Ga", "Ga", "Ga", "P", "P", "P", "P", "P", "Ga", "Ga", "Ga", "Ga", "Ga", "Ti", "P", "P", "Ti", "P", "P", "B", "Ti", "Ti", "B", "Ti", "B", "B", "Ti", "Ti", "Ti", "Ti", "B", "Ti", "B", "B", "B", "B", "B", "B", "B", "Ti", "Ti", "Ti", "Ti", "Ti", "Ti", "Ti", "Ti", "B", "B", "B", "B", "B", "B", "B", "B", "Ti", "Ti", "Ti", "Ti", "Ti", "Ti", "Ti", "Ti", "B", "B", "B", "B", "B", "B", "B", "B", "Ti", "Ti", "Ti", "Ti", "Ti", "Ti", "Ti", "Ti", "B", "B", "B", "B", "B", "B", "B", "B", "Ti", "Ti", "Ti", "Ti", "Ti", "Ti", "Ti", "Ti", "B", "B", "B", "B", "B", "B", "B", "B", "Ti", "Ti", "Ti", "Ti"], "cartesian_positions_angstrom": [[-4.941, 4.342, -13.572], [-2.061, 5.314, -13.572], [0.826, 6.28, -13.514], [-3.982, 11.056, -13.503], [-4.08, 6.51, -13.503], [0.756, 1.687, -13.478], [-1.18, 7.483, -13.455], [1.718, 8.444, -13.41], [-2.754, 7.307, -12.653], [-5.624, 6.366, -12.657], [0.15, 8.305, -12.64], [-0.779, 1.511, -12.592], [-4.816, 8.487, -12.43], [0.115, 3.699, -12.422], [-2.742, 2.73, -12.336], [-1.843, 9.464, -12.391], [-6.598, 4.864, -11.255], [-4.62, 3.589, -11.201], [-1.003, 6.81, -11.213], [-3.872, 5.792, -11.199], [1.913, 7.754, -11.163], [0.961, 5.456, -11.034], [-3.098, 7.992, -10.795], [-0.82, 2.312, -10.701], [-0.132, 8.968, -10.411], [-3.642, 10.244, -10.427], [-2.455, 5.709, -8.974], [-5.216, 5.791, -8.945], [2.175, 5.771, -8.878], [-2.202, 1.925, -8.782], [-1.909, 9.63, -8.666], [-5.749, 7.687, -7.573], [-1.966, 3.877, -7.519], [1.887, 7.68, -7.503], [-5.727, 3.947, -7.465], [-1.944, 7.59, -7.493], [-0.045, 7.688, -6.123], [-3.846, 3.852, -6.095], [-3.859, 7.718, -6.137], [0.025, 0.016, -6.146], [0.013, 3.849, -6.186], [-3.854, 1.927, -4.769], [-3.854, 5.781, -4.769], [-3.854, 9.634, -4.769], [0.0, 1.927, -4.769], [0.0, 5.781, -4.769], [1.927, 5.781, -3.406], [-1.927, 1.927, -3.406], [-1.927, 5.781, -3.406], [-1.927, 9.634, -3.406], [-5.781, 5.781, -3.406], [1.927, 7.708, -2.044], [-1.927, 3.854, -2.044], [-1.927, 7.708, -2.044], [-5.781, 3.854, -2.044], [1.927, 3.854, -2.044], [-3.854, 7.708, -0.681], [0.0, 0.0, -0.681], [0.0, 3.854, -0.681], [0.0, 7.708, -0.681], [-3.854, 3.854, -0.681], [-3.854, 9.634, 0.681], [0.0, 1.927, 0.681], [0.0, 5.781, 0.681], [0.0, 9.634, 0.681], [-3.854, 5.781, 0.681], [-1.927, 5.781, 2.044], [-1.927, 9.634, 2.044], [-5.781, 5.781, 2.044], [1.927, 5.781, 2.044], [-1.927, 1.927, 2.044], [-1.927, 7.708, 3.406], [-5.781, 3.854, 3.406], [1.927, 3.854, 3.406], [1.927, 7.708, 3.406], [-1.927, 3.854, 3.406], [0.0, 3.854, 4.769], [0.0, 7.708, 4.769], [-3.854, 3.854, 4.769], [-3.854, 7.708, 4.769], [-3.854, 11.561, 4.769], [-0.05, 5.772, 6.118], [0.032, 9.662, 6.149], [-3.889, 5.772, 6.147], [-3.823, 9.627, 6.129], [0.003, 1.912, 6.154], [1.911, 5.759, 7.403], [-1.9, 1.968, 7.547], [-1.89, 9.695, 7.506], [-1.978, 5.732, 7.515], [-5.8, 5.717, 7.559], [1.961, 7.664, 8.775], [1.722, 3.867, 8.791], [-1.722, 7.732, 8.815], [-2.031, 3.87, 9.001], [-5.788, 3.799, 9.029], [-3.859, 7.61, 9.578], [0.237, 7.14, 10.224], [3.775, 7.574, 10.284], [-3.862, 3.712, 10.508], [-0.73, 4.754, 10.742], [1.62, 3.644, 11.365], [-4.089, 6.019, 11.267], [-4.015, 9.158, 11.613], [-1.968, 7.716, 11.721], [0.038, 1.996, 12.244], [0.732, 8.586, 12.235], [-3.65, 2.939, 12.701], [-5.599, 4.396, 12.749], [3.028, 7.293, 12.768], [-0.566, 3.872, 12.752], [0.155, 6.09, 12.798], [-2.626, 9.848, 12.852], [2.175, 5.091, 12.907], [-2.626, 5.035, 12.864], [-3.726, 7.992, 13.893], [-1.781, 2.297, 13.914], [-0.905, 9.004, 13.982], [-1.688, 6.804, 14.065], [1.223, 3.306, 14.067], [1.167, 7.829, 14.15], [0.273, 1.109, 14.163], [-4.553, 5.833, 14.224], [2.758, 7.998, 14.967], [-2.995, 5.992, 14.987], [-0.134, 6.977, 14.985], [-5.887, 5.049, 15.013], [-3.894, 3.793, 15.036], [-2.949, 10.609, 15.064], [-0.973, 4.788, 15.074], [1.904, 5.816, 15.091], [-0.049, 1.96, 16.26], [0.901, 8.706, 16.243], [-4.844, 6.754, 16.288], [-1.994, 7.701, 16.242], [-2.054, 3.143, 16.351], [-1.108, 9.881, 16.345], [0.849, 4.114, 16.37], [-3.979, 8.928, 16.355], [-0.726, 3.976, 17.261], [-3.619, 3.008, 17.245], [2.167, 4.943, 17.268], [-2.657, 9.75, 17.252], [-2.727, 5.172, 17.372], [-5.63, 4.206, 17.371], [0.156, 6.15, 17.364], [3.046, 7.116, 17.356], [-1.773, 2.288, 18.523], [-0.811, 9.029, 18.52], [1.124, 3.252, 18.534], [-3.697, 8.067, 18.529], [0.237, 1.08, 18.636], [1.2, 7.825, 18.631], [-4.579, 5.891, 18.638], [-1.688, 6.858, 18.638], [-3.019, 6.027, 19.542], [-5.909, 5.066, 19.541], [-0.129, 6.996, 19.537], [2.761, 7.958, 19.534], [-1.008, 4.825, 19.651], [-3.905, 3.857, 19.65], [1.877, 5.79, 19.65], [-2.935, 10.604, 19.649], [-0.047, 1.93, 20.806], [0.918, 8.675, 20.806], [-4.864, 6.748, 20.814], [-1.976, 7.712, 20.808], [-2.056, 3.14, 20.911], [-1.093, 9.881, 20.919], [0.835, 4.106, 20.92], [-3.982, 8.918, 20.924], [-0.726, 3.969, 21.82], [-3.617, 3.001, 21.818], [2.164, 4.931, 21.824], [-2.652, 9.747, 21.824], [-2.739, 5.176, 21.93], [-5.624, 4.212, 21.93], [0.158, 6.14, 21.933], [3.048, 7.097, 21.929], [-1.768, 2.286, 23.08], [-0.814, 9.025, 23.094], [1.115, 3.255, 23.09], [-3.698, 8.074, 23.105], [0.24, 1.076, 23.195], [1.201, 7.815, 23.192], [-4.584, 5.906, 23.204], [-1.695, 6.864, 23.212], [-3.028, 6.035, 24.107], [-5.91, 5.076, 24.101], [-0.126, 6.988, 24.103], [2.764, 7.956, 24.093], [-1.03, 4.839, 24.205], [-3.91, 3.87, 24.175], [1.882, 5.807, 24.215], [-2.942, 10.628, 24.228]]}}, {"contact_face": "(101)", "contact_strains_percent": [1.2, -5.2], "area_angstrom2": 89.1, "formula": "B48Ga48P55Ti58", "electron_barrier_eV": 0.99, "hole_barrier_eV": 1.24, "interface_energy_J_per_m2": 0.94, "rough_electron_barriers_at_the_semiconductors_upper_and_lower_faces_from_the_field_in_its_middle_eV": [1.08, 0.91], "k_mesh": [4, 2, 1], "largest_force_eV_per_angstrom": 0.073, "relaxation_settled": true, "thickest_mixed_layer_angstrom": 0.8, "contact_atoms": 106, "contact_atoms_over_3.6_angstrom_from_the_semiconductors": 68, "structure_from_the_learned_potential": {"lattice_angstrom": [[7.707, 0.0, 0.0], [0.0, 11.561, 0.0], [-1.33, -1.24, 36.061]], "species": ["Ti", "Ti", "Ti", "Ti", "B", "B", "B", "B", "B", "B", "B", "B", "B", "B", "B", "B", "B", "B", "B", "B", "Ti", "Ti", "Ti", "Ti", "Ti", "Ti", "Ti", "Ti", "Ti", "Ti", "Ti", "Ti", "P", "P", "P", "P", "P", "P", "P", "Ga", "Ga", "Ga", "Ga", "Ga", "Ga", "P", "P", "P", "P", "P", "P", "Ga", "Ga", "Ga", "Ga", "Ga", "Ga", "P", "P", "P", "P", "P", "P", "Ga", "Ga", "Ga", "Ga", "Ga", "Ga", "P", "P", "P", "P", "P", "P", "Ga", "Ga", "Ga", "Ga", "Ga", "Ga", "P", "P", "P", "P", "P", "P", "Ga", "Ga", "Ga", "Ga", "Ga", "Ga", "P", "P", "P", "P", "P", "P", "Ga", "Ga", "Ga", "Ga", "Ga", "Ga", "P", "P", "P", "P", "P", "P", "Ga", "Ga", "Ga", "Ga", "Ga", "Ga", "P", "P", "P", "P", "P", "P", "Ga", "Ga", "Ga", "Ga", "Ga", "Ga", "P", "P", "P", "P", "P", "Ti", "Ti", "P", "Ti", "Ti", "Ti", "Ti", "Ti", "Ti", "Ti", "Ti", "Ti", "Ti", "Ti", "Ti", "B", "B", "B", "B", "B", "B", "B", "B", "B", "B", "B", "B", "B", "B", "B", "B", "Ti", "Ti", "Ti", "Ti", "Ti", "Ti", "Ti", "Ti", "Ti", "Ti", "Ti", "Ti", "Ti", "Ti", "Ti", "Ti", "B", "B", "B", "B", "B", "B", "B", "B", "B", "B", "B", "B", "B", "B", "B", "B", "Ti", "Ti", "Ti", "Ti", "Ti", "Ti", "Ti", "Ti", "Ti", "Ti", "Ti", "Ti"], "cartesian_positions_angstrom": [[7.414, 0.012, -14.444], [7.42, 2.913, -14.406], [7.421, 8.674, -14.409], [7.424, 5.794, -14.37], [1.525, 1.483, -14.262], [1.526, 10.106, -14.262], [1.524, 4.357, -14.144], [1.525, 7.233, -14.143], [5.074, 8.68, -13.865], [5.074, 2.909, -13.862], [5.055, 5.796, -13.858], [5.078, 0.014, -13.873], [1.766, 0.013, -13.415], [5.908, 7.238, -13.358], [5.908, 4.35, -13.356], [5.922, 10.137, -13.362], [5.921, 1.45, -13.358], [1.758, 8.689, -13.298], [1.758, 2.899, -13.298], [1.742, 5.794, -13.242], [3.533, 1.462, -12.911], [3.534, 10.126, -12.912], [3.52, 4.337, -12.769], [3.519, 7.253, -12.755], [0.46, 1.428, -12.183], [0.463, 10.156, -12.183], [0.451, 4.304, -12.016], [0.445, 7.281, -12.02], [5.801, 5.794, -11.638], [5.78, 8.69, -11.626], [5.769, 2.901, -11.616], [5.656, 0.01, -11.551], [2.244, 0.014, -11.483], [3.696, 5.771, -10.527], [3.929, 9.567, -10.371], [3.941, 1.965, -10.358], [-0.021, 5.797, -10.094], [7.683, 9.156, -10.091], [7.69, 2.432, -10.09], [2.008, 9.569, -8.898], [2.011, 1.982, -8.896], [1.99, 5.776, -8.855], [5.662, 5.777, -8.83], [5.746, 9.532, -8.79], [5.759, 2.027, -8.789], [1.944, -0.005, -7.605], [5.806, 11.56, -7.562], [1.964, 3.863, -7.483], [1.963, 7.69, -7.485], [5.716, 7.659, -7.424], [5.721, 3.899, -7.423], [3.857, 0.002, -6.164], [3.83, 3.864, -6.073], [3.828, 7.7, -6.073], [0.026, -0.0, -6.16], [0.004, 3.864, -6.132], [0.001, 7.699, -6.134], [3.854, 1.927, -4.769], [3.854, 5.781, -4.769], [3.854, 9.634, -4.769], [0.0, 1.927, -4.769], [0.0, 5.781, -4.769], [0.0, 9.634, -4.769], [5.781, 9.634, -3.406], [5.781, 1.927, -3.406], [5.781, 5.781, -3.406], [1.927, 9.634, -3.406], [1.927, 1.927, -3.406], [1.927, 5.781, -3.406], [5.781, 0.0, -2.044], [5.781, 3.854, -2.044], [5.781, 7.708, -2.044], [1.927, 0.0, -2.044], [1.927, 3.854, -2.044], [1.927, 7.708, -2.044], [0.0, 7.708, -0.681], [0.0, 0.0, -0.681], [0.0, 3.854, -0.681], [3.854, 7.708, -0.681], [3.854, 0.0, -0.681], [3.854, 3.854, -0.681], [0.0, 9.634, 0.681], [0.0, 1.927, 0.681], [0.0, 5.781, 0.681], [3.854, 9.634, 0.681], [3.854, 1.927, 0.681], [3.854, 5.781, 0.681], [1.927, 5.781, 2.044], [1.927, 9.634, 2.044], [1.927, 1.927, 2.044], [5.781, 5.781, 2.044], [5.781, 9.634, 2.044], [5.781, 1.927, 2.044], [1.927, 7.708, 3.406], [1.927, 0.0, 3.406], [1.927, 3.854, 3.406], [5.781, 7.708, 3.406], [5.781, 0.0, 3.406], [5.781, 3.854, 3.406], [3.854, 3.854, 4.769], [3.854, 7.708, 4.769], [3.854, 0.0, 4.769], [7.708, 3.854, 4.769], [7.708, 7.708, 4.769], [7.708, 0.0, 4.769], [3.78, 5.782, 6.154], [3.819, 9.622, 6.172], [3.828, 1.948, 6.141], [7.715, 5.778, 6.13], [7.758, 9.615, 6.119], [7.76, 1.933, 6.122], [5.821, 9.547, 7.399], [5.805, 1.999, 7.391], [5.755, 5.728, 7.408], [1.932, 2.043, 7.568], [1.897, 9.557, 7.595], [1.866, 5.761, 7.6], [5.884, 11.552, 8.627], [5.762, 7.638, 8.748], [1.98, 0.03, 8.868], [5.887, 3.85, 8.798], [1.844, 3.912, 9.076], [1.739, 7.672, 9.094], [4.063, 11.416, 10.012], [-0.048, 0.326, 10.059], [3.959, 3.803, 10.092], [3.869, 7.458, 10.102], [7.319, 7.214, 10.475], [7.544, 4.344, 10.548], [4.223, 1.779, 11.362], [4.091, 9.422, 11.409], [4.612, 5.645, 11.508], [0.058, 10.231, 11.756], [0.2, 2.054, 11.764], [1.935, 0.282, 12.003], [1.649, 8.492, 12.008], [1.652, 6.024, 12.718], [6.634, 6.02, 12.789], [6.177, 0.288, 12.886], [6.07, 3.158, 12.913], [6.192, 8.853, 12.934], [3.752, 7.369, 13.325], [3.594, 4.51, 13.422], [3.75, 10.334, 13.564], [3.724, 1.687, 13.634], [0.631, 10.328, 14.227], [0.638, 1.687, 14.244], [0.626, 4.509, 14.348], [0.615, 7.469, 14.432], [2.413, 8.863, 14.57], [2.375, 0.226, 14.588], [2.418, 5.994, 14.662], [2.401, 3.106, 14.725], [5.985, 7.42, 14.679], [5.984, 4.579, 14.701], [5.955, 10.347, 14.695], [5.95, 1.674, 14.714], [6.795, 0.227, 15.21], [6.776, 3.108, 15.223], [6.778, 8.906, 15.231], [6.799, 5.992, 15.251], [2.678, 7.448, 15.533], [2.624, 10.322, 15.531], [2.654, 4.554, 15.584], [2.623, 1.654, 15.608], [4.461, 5.997, 15.743], [4.467, 8.876, 15.738], [4.465, 3.128, 15.783], [4.45, 0.213, 15.788], [1.223, 3.11, 16.706], [1.241, 5.997, 16.695], [1.246, 8.893, 16.672], [1.223, 0.213, 16.659], [6.526, 4.556, 17.056], [6.529, 7.445, 17.05], [6.524, 10.338, 17.046], [6.524, 1.665, 17.052], [3.358, 4.558, 17.989], [3.364, 7.442, 17.968], [3.355, 10.331, 17.975], [3.351, 1.663, 17.995], [5.148, 3.112, 18.249], [5.151, 5.999, 18.24], [5.149, 8.89, 18.235], [5.145, 0.222, 18.237], [1.005, 4.557, 18.482], [1.009, 7.442, 18.466], [1.003, 10.334, 18.452], [0.999, 1.665, 18.469], [1.836, 3.113, 18.98], [1.842, 5.997, 18.978], [1.843, 8.884, 18.956], [1.835, 0.221, 18.955], [5.399, 4.556, 19.192], [5.4, 7.443, 19.18], [5.4, 10.334, 19.178], [5.399, 1.666, 19.188], [7.19, 3.114, 19.452], [7.192, 5.995, 19.45], [7.195, 8.884, 19.425], [7.192, 0.221, 19.427], [4.014, 3.111, 20.376], [4.015, 5.996, 20.371], [4.015, 8.885, 20.362], [4.014, 0.22, 20.366], [1.6, 4.555, 20.79], [1.613, 7.423, 20.759], [1.626, 10.333, 20.722], [1.611, 1.684, 20.758]]}, "structure_relaxed_in_r2scan": {"lattice_angstrom": [[7.707, 0.0, 0.0], [0.0, 11.561, 0.0], [-1.353, -1.26, 36.075]], "species": ["Ti", "Ti", "Ti", "Ti", "B", "B", "B", "B", "B", "B", "B", "B", "B", "B", "B", "B", "B", "B", "B", "B", "Ti", "Ti", "Ti", "Ti", "Ti", "Ti", "Ti", "Ti", "Ti", "Ti", "Ti", "Ti", "P", "P", "P", "P", "P", "P", "P", "Ga", "Ga", "Ga", "Ga", "Ga", "Ga", "P", "P", "P", "P", "P", "P", "Ga", "Ga", "Ga", "Ga", "Ga", "Ga", "P", "P", "P", "P", "P", "P", "Ga", "Ga", "Ga", "Ga", "Ga", "Ga", "P", "P", "P", "P", "P", "P", "Ga", "Ga", "Ga", "Ga", "Ga", "Ga", "P", "P", "P", "P", "P", "P", "Ga", "Ga", "Ga", "Ga", "Ga", "Ga", "P", "P", "P", "P", "P", "P", "Ga", "Ga", "Ga", "Ga", "Ga", "Ga", "P", "P", "P", "P", "P", "P", "Ga", "Ga", "Ga", "Ga", "Ga", "Ga", "P", "P", "P", "P", "P", "P", "Ga", "Ga", "Ga", "Ga", "Ga", "Ga", "P", "P", "P", "P", "P", "Ti", "Ti", "P", "Ti", "Ti", "Ti", "Ti", "Ti", "Ti", "Ti", "Ti", "Ti", "Ti", "Ti", "Ti", "B", "B", "B", "B", "B", "B", "B", "B", "B", "B", "B", "B", "B", "B", "B", "B", "Ti", "Ti", "Ti", "Ti", "Ti", "Ti", "Ti", "Ti", "Ti", "Ti", "Ti", "Ti", "Ti", "Ti", "Ti", "Ti", "B", "B", "B", "B", "B", "B", "B", "B", "B", "B", "B", "B", "B", "B", "B", "B", "Ti", "Ti", "Ti", "Ti", "Ti", "Ti", "Ti", "Ti", "Ti", "Ti", "Ti", "Ti"], "cartesian_positions_angstrom": [[7.426, 0.013, -14.459], [7.432, 2.923, -14.423], [7.432, 8.664, -14.427], [7.432, 5.796, -14.379], [1.53, 1.476, -14.267], [1.53, 10.111, -14.267], [1.534, 4.354, -14.174], [1.535, 7.234, -14.173], [5.084, 8.681, -13.894], [5.084, 2.908, -13.889], [5.063, 5.795, -13.881], [5.091, 0.014, -13.922], [1.78, 0.013, -13.407], [5.906, 7.242, -13.394], [5.908, 4.348, -13.393], [5.924, 10.136, -13.425], [5.925, 1.453, -13.421], [1.762, 8.687, -13.309], [1.762, 2.901, -13.308], [1.748, 5.794, -13.258], [3.544, 1.459, -12.924], [3.544, 10.128, -12.926], [3.519, 4.346, -12.813], [3.52, 7.244, -12.807], [0.462, 1.439, -12.192], [0.461, 10.148, -12.192], [0.457, 4.318, -12.045], [0.455, 7.269, -12.044], [5.812, 5.795, -11.676], [5.809, 8.723, -11.666], [5.806, 2.868, -11.661], [5.716, 0.013, -11.687], [2.255, 0.011, -11.494], [3.676, 5.77, -10.547], [3.902, 9.429, -10.41], [3.921, 2.102, -10.395], [-0.033, 5.793, -10.086], [7.686, 9.151, -10.085], [7.689, 2.429, -10.082], [2.017, 9.564, -8.913], [2.023, 1.996, -8.914], [1.981, 5.78, -8.864], [5.624, 5.779, -8.865], [5.731, 9.521, -8.831], [5.744, 2.039, -8.823], [1.942, -0.0, -7.606], [5.793, 11.559, -7.585], [1.961, 3.868, -7.477], [1.959, 7.693, -7.476], [5.721, 7.659, -7.434], [5.724, 3.903, -7.431], [3.86, 0.0, -6.179], [3.834, 3.863, -6.082], [3.832, 7.699, -6.082], [0.016, -0.001, -6.178], [0.001, 3.864, -6.139], [-0.002, 7.697, -6.141], [3.854, 1.927, -4.769], [3.854, 5.781, -4.769], [3.854, 9.634, -4.769], [0.0, 1.927, -4.769], [0.0, 5.781, -4.769], [0.0, 9.634, -4.769], [5.781, 9.634, -3.406], [5.781, 1.927, -3.406], [5.781, 5.781, -3.406], [1.927, 9.634, -3.406], [1.927, 1.927, -3.406], [1.927, 5.781, -3.406], [5.781, 0.0, -2.044], [5.781, 3.854, -2.044], [5.781, 7.708, -2.044], [1.927, 0.0, -2.044], [1.927, 3.854, -2.044], [1.927, 7.708, -2.044], [0.0, 7.708, -0.681], [0.0, 0.0, -0.681], [0.0, 3.854, -0.681], [3.854, 7.708, -0.681], [3.854, 0.0, -0.681], [3.854, 3.854, -0.681], [0.0, 9.634, 0.681], [0.0, 1.927, 0.681], [0.0, 5.781, 0.681], [3.854, 9.634, 0.681], [3.854, 1.927, 0.681], [3.854, 5.781, 0.681], [1.927, 5.781, 2.044], [1.927, 9.634, 2.044], [1.927, 1.927, 2.044], [5.781, 5.781, 2.044], [5.781, 9.634, 2.044], [5.781, 1.927, 2.044], [1.927, 7.708, 3.406], [1.927, 0.0, 3.406], [1.927, 3.854, 3.406], [5.781, 7.708, 3.406], [5.781, 0.0, 3.406], [5.781, 3.854, 3.406], [3.854, 3.854, 4.769], [3.854, 7.708, 4.769], [3.854, 0.0, 4.769], [7.708, 3.854, 4.769], [7.708, 7.708, 4.769], [7.708, 0.0, 4.769], [3.792, 5.783, 6.155], [3.828, 9.625, 6.162], [3.834, 1.952, 6.139], [7.719, 5.784, 6.126], [7.756, 9.62, 6.108], [7.757, 1.94, 6.114], [5.829, 9.567, 7.412], [5.81, 2.016, 7.405], [5.766, 5.746, 7.433], [1.928, 2.046, 7.566], [1.899, 9.577, 7.587], [1.873, 5.78, 7.604], [5.898, 11.573, 8.639], [5.765, 7.669, 8.777], [1.959, 0.04, 8.838], [5.905, 3.865, 8.819], [1.835, 3.918, 9.065], [1.728, 7.701, 9.07], [4.041, 11.476, 9.963], [-0.041, 0.321, 10.105], [3.957, 3.833, 10.104], [3.847, 7.516, 10.115], [7.346, 7.238, 10.497], [7.578, 4.302, 10.612], [4.211, 1.821, 11.384], [3.986, 9.51, 11.42], [4.613, 5.697, 11.494], [0.046, 10.24, 11.807], [0.229, 1.986, 11.808], [2.079, 0.19, 11.954], [1.656, 8.518, 12.035], [1.686, 6.005, 12.727], [6.584, 6.016, 12.825], [6.106, 0.252, 12.938], [6.117, 3.136, 12.955], [6.192, 8.836, 12.969], [3.761, 7.351, 13.355], [3.601, 4.5, 13.413], [3.766, 10.313, 13.613], [3.737, 1.646, 13.652], [0.63, 10.302, 14.268], [0.637, 1.655, 14.256], [0.635, 4.489, 14.341], [0.615, 7.444, 14.426], [2.4, 8.845, 14.582], [2.38, 0.201, 14.615], [2.414, 5.976, 14.666], [2.401, 3.078, 14.709], [5.992, 7.402, 14.708], [5.995, 4.552, 14.711], [5.955, 10.32, 14.726], [5.952, 1.654, 14.74], [6.79, 0.204, 15.217], [6.786, 3.085, 15.238], [6.778, 8.882, 15.252], [6.813, 5.97, 15.274], [2.671, 7.424, 15.55], [2.621, 10.302, 15.559], [2.651, 4.53, 15.575], [2.622, 1.633, 15.62], [4.463, 5.97, 15.738], [4.461, 8.854, 15.747], [4.462, 3.111, 15.773], [4.448, 0.192, 15.8], [1.229, 3.09, 16.704], [1.244, 5.972, 16.702], [1.244, 8.874, 16.68], [1.223, 0.19, 16.682], [6.52, 4.533, 17.057], [6.522, 7.419, 17.059], [6.52, 10.323, 17.062], [6.522, 1.641, 17.062], [3.352, 4.534, 17.991], [3.35, 7.42, 17.974], [3.345, 10.311, 17.976], [3.34, 1.648, 18.0], [5.145, 3.089, 18.243], [5.143, 5.978, 18.235], [5.142, 8.867, 18.231], [5.142, 0.202, 18.236], [0.992, 4.535, 18.48], [0.993, 7.42, 18.468], [0.992, 10.312, 18.457], [0.992, 1.647, 18.474], [1.83, 3.094, 18.981], [1.833, 5.976, 18.981], [1.834, 8.863, 18.96], [1.826, 0.2, 18.961], [5.384, 4.535, 19.186], [5.383, 7.422, 19.175], [5.382, 10.312, 19.176], [5.386, 1.647, 19.186], [7.18, 3.092, 19.452], [7.182, 5.976, 19.452], [7.183, 8.864, 19.431], [7.184, 0.202, 19.433], [4.0, 3.092, 20.367], [4.0, 5.976, 20.363], [4.003, 8.863, 20.351], [4.002, 0.204, 20.353], [1.575, 4.535, 20.79], [1.589, 7.407, 20.752], [1.597, 10.314, 20.72], [1.588, 1.659, 20.752]]}}, {"contact_face": "(100)", "contact_strains_percent": [6.9, 0.0], "area_angstrom2": 89.1, "formula": "B48Ga48P55Ti62", "electron_barrier_eV": 1.05, "hole_barrier_eV": 1.19, "interface_energy_J_per_m2": 0.96, "rough_electron_barriers_at_the_semiconductors_upper_and_lower_faces_from_the_field_in_its_middle_eV": [1.1, 1.0], "depth_of_the_deepest_atom_whose_bonding_differs_from_the_bulks_angstrom": 4.1, "k_mesh": [4, 2, 1], "largest_force_eV_per_angstrom": 0.109, "relaxation_settled": true, "thickest_mixed_layer_angstrom": 1.4, "contact_atoms": 110, "contact_atoms_over_3.6_angstrom_from_the_semiconductors": 70, "structure_from_the_learned_potential": {"lattice_angstrom": [[7.707, 0.0, 0.0], [0.0, 11.561, 0.0], [1.02, 0.982, 37.565]], "species": ["Ti", "Ti", "Ti", "Ti", "Ti", "Ti", "B", "B", "B", "B", "B", "B", "B", "B", "B", "B", "B", "B", "Ti", "Ti", "Ti", "Ti", "Ti", "Ti", "Ti", "Ti", "Ti", "Ti", "Ti", "Ti", "P", "P", "P", "P", "P", "P", "Ti", "Ti", "Ga", "Ga", "Ga", "Ga", "Ga", "Ga", "P", "P", "P", "P", "P", "P", "Ga", "Ga", "Ga", "Ga", "Ga", "Ga", "P", "P", "P", "P", "P", "P", "Ga", "Ga", "Ga", "Ga", "Ga", "Ga", "P", "P", "P", "P", "P", "P", "Ga", "Ga", "Ga", "Ga", "Ga", "Ga", "P", "P", "P", "P", "P", "P", "Ga", "Ga", "Ga", "Ga", "Ga", "Ga", "P", "P", "P", "P", "P", "P", "Ga", "Ga", "Ga", "Ga", "Ga", "Ga", "P", "P", "P", "P", "P", "P", "Ga", "Ga", "Ga", "Ga", "Ga", "Ga", "P", "P", "P", "P", "P", "P", "Ga", "Ga", "Ga", "Ga", "Ga", "Ga", "P", "P", "P", "P", "P", "P", "P", "Ti", "Ti", "Ti", "Ti", "Ti", "Ti", "Ti", "Ti", "Ti", "Ti", "Ti", "Ti", "B", "B", "B", "B", "B", "B", "B", "B", "B", "B", "B", "B", "Ti", "Ti", "Ti", "Ti", "Ti", "Ti", "Ti", "Ti", "Ti", "Ti", "Ti", "Ti", "B", "B", "B", "B", "B", "B", "B", "B", "B", "B", "B", "B", "Ti", "Ti", "Ti", "Ti", "Ti", "Ti", "Ti", "Ti", "Ti", "Ti", "Ti", "Ti", "B", "B", "B", "B", "B", "B", "B", "B", "B", "B", "B", "B", "Ti", "Ti", "Ti", "Ti", "Ti", "Ti"], "cartesian_positions_angstrom": [[0.902, 10.562, -14.657], [6.024, 0.949, -14.651], [3.476, 8.649, -14.64], [6.04, 6.73, -14.633], [0.911, 4.797, -14.63], [3.468, 2.881, -14.632], [2.243, 1.032, -13.8], [7.366, 2.972, -13.787], [4.821, 10.672, -13.765], [7.387, 8.758, -13.726], [4.806, 4.91, -13.716], [2.259, 6.824, -13.706], [1.454, 2.761, -13.406], [6.615, 4.689, -13.383], [4.03, 0.839, -13.396], [4.066, 6.662, -13.368], [6.626, 10.475, -13.355], [1.484, 8.568, -13.346], [0.223, 0.892, -12.652], [0.242, 6.728, -12.605], [2.826, 10.557, -12.597], [5.361, 8.673, -12.563], [5.32, 2.905, -12.558], [2.842, 4.8, -12.498], [5.502, 5.803, -11.684], [0.299, 3.838, -11.701], [2.7, 1.901, -11.68], [5.38, 11.527, -11.679], [2.834, 7.734, -11.649], [0.253, 9.569, -11.59], [1.477, 11.518, -10.808], [6.805, 1.941, -10.815], [4.102, 9.591, -10.581], [7.634, 5.84, -10.292], [4.663, 1.864, -10.297], [3.492, 5.87, -10.212], [3.455, 0.043, -9.365], [3.493, 3.644, -9.369], [6.318, 9.62, -9.272], [1.575, 9.267, -9.269], [1.452, 1.91, -8.936], [5.704, 5.907, -8.874], [1.647, 5.864, -8.675], [6.758, 1.905, -8.414], [5.802, 11.475, -7.618], [5.726, 3.89, -7.578], [1.935, 11.406, -7.501], [5.752, 7.846, -7.59], [1.938, 3.854, -7.411], [1.868, 7.766, -7.41], [3.878, -0.015, -6.138], [3.877, 3.859, -6.067], [3.861, 7.732, -6.158], [-0.023, -0.05, -6.13], [-0.051, 3.875, -6.095], [-0.082, 7.72, -6.132], [3.854, 1.927, -4.769], [3.854, 5.781, -4.769], [3.854, 9.634, -4.769], [0.0, 1.927, -4.769], [0.0, 5.781, -4.769], [0.0, 9.634, -4.769], [5.781, 9.634, -3.406], [5.781, 1.927, -3.406], [5.781, 5.781, -3.406], [1.927, 9.634, -3.406], [1.927, 1.927, -3.406], [1.927, 5.781, -3.406], [5.781, 0.0, -2.044], [5.781, 3.854, -2.044], [5.781, 7.708, -2.044], [1.927, 0.0, -2.044], [1.927, 3.854, -2.044], [1.927, 7.708, -2.044], [0.0, 7.708, -0.681], [0.0, 0.0, -0.681], [0.0, 3.854, -0.681], [3.854, 7.708, -0.681], [3.854, 0.0, -0.681], [3.854, 3.854, -0.681], [0.0, 9.634, 0.681], [0.0, 1.927, 0.681], [0.0, 5.781, 0.681], [3.854, 9.634, 0.681], [3.854, 1.927, 0.681], [3.854, 5.781, 0.681], [1.927, 5.781, 2.044], [1.927, 9.634, 2.044], [1.927, 1.927, 2.044], [5.781, 5.781, 2.044], [5.781, 9.634, 2.044], [5.781, 1.927, 2.044], [1.927, 7.708, 3.406], [1.927, 0.0, 3.406], [1.927, 3.854, 3.406], [5.781, 7.708, 3.406], [5.781, 0.0, 3.406], [5.781, 3.854, 3.406], [3.854, 3.854, 4.769], [3.854, 7.708, 4.769], [3.854, 0.0, 4.769], [7.708, 3.854, 4.769], [7.708, 7.708, 4.769], [7.708, 0.0, 4.769], [3.851, 5.778, 6.134], [3.87, 9.622, 6.137], [3.83, 1.939, 6.135], [7.706, 5.78, 6.089], [7.756, 9.629, 6.164], [7.662, 1.931, 6.162], [5.813, 5.711, 7.453], [1.891, 5.851, 7.454], [5.802, 9.55, 7.477], [1.905, 2.013, 7.485], [5.72, 1.898, 7.544], [1.987, 9.67, 7.556], [5.703, 11.452, 8.842], [2.021, 0.115, 8.861], [5.896, 7.603, 8.854], [1.794, 3.96, 8.859], [5.638, 3.847, 8.901], [2.068, 7.71, 8.909], [0.002, 0.007, 10.001], [3.687, 4.527, 10.138], [4.016, 7.046, 10.155], [0.113, 7.604, 10.221], [7.58, 3.937, 10.244], [3.876, 11.553, 10.423], [0.423, 9.743, 11.503], [7.241, 1.775, 11.549], [7.679, 5.786, 11.934], [5.044, 1.853, 11.985], [2.572, 9.718, 12.026], [2.67, 3.761, 12.158], [4.989, 7.814, 12.182], [3.838, 5.762, 12.974], [6.451, 3.832, 13.003], [1.217, 7.716, 13.019], [3.838, 11.555, 13.087], [1.368, 1.987, 13.104], [6.33, 9.604, 13.112], [1.27, 4.822, 13.895], [6.367, 6.72, 13.9], [6.4, 0.971, 13.958], [1.219, 10.601, 13.964], [3.906, 2.848, 14.005], [3.708, 8.688, 14.009], [5.081, 4.741, 14.692], [2.49, 6.651, 14.694], [7.594, 8.557, 14.747], [7.662, 2.819, 14.75], [2.499, 0.854, 14.77], [5.024, 10.497, 14.775], [0.679, 6.841, 15.106], [0.699, 1.076, 15.12], [3.279, 4.937, 15.116], [5.882, 3.006, 15.122], [5.794, 8.759, 15.168], [3.236, 10.715, 15.173], [7.072, 4.827, 16.004], [7.05, 10.597, 16.016], [4.484, 6.742, 16.018], [1.935, 2.895, 16.025], [1.885, 8.671, 16.028], [4.5, 0.957, 16.041], [1.908, 0.002, 16.913], [1.918, 5.784, 16.88], [7.065, 1.929, 16.899], [4.478, 9.63, 16.918], [7.052, 7.702, 16.901], [4.496, 3.86, 16.885], [0.688, 9.737, 17.793], [0.7, 3.966, 17.782], [5.836, 0.107, 17.794], [3.257, 7.807, 17.788], [5.831, 5.883, 17.78], [3.272, 2.041, 17.792], [7.625, 11.461, 18.148], [7.631, 5.684, 18.141], [5.067, 1.836, 18.148], [2.483, 9.532, 18.152], [5.055, 7.605, 18.149], [2.499, 3.764, 18.142], [6.406, 9.641, 19.039], [6.408, 3.867, 19.031], [3.84, 0.012, 19.036], [1.265, 7.712, 19.035], [3.835, 5.788, 19.033], [1.271, 1.943, 19.032], [1.266, 10.604, 19.914], [1.27, 4.831, 19.909], [6.408, 0.974, 19.912], [3.836, 8.677, 19.915], [6.406, 6.753, 19.912], [3.841, 2.906, 19.909], [7.633, 8.572, 20.805], [7.628, 2.795, 20.793], [5.063, 10.496, 20.798], [2.494, 6.648, 20.806], [5.061, 4.725, 20.8], [2.49, 0.864, 20.79], [0.694, 1.07, 21.15], [0.696, 6.85, 21.16], [5.833, 3.001, 21.154], [3.265, 10.702, 21.152], [5.835, 8.778, 21.159], [3.267, 4.929, 21.16], [7.063, 10.592, 22.05], [7.052, 4.819, 22.045], [4.492, 0.954, 22.028], [1.923, 8.661, 22.065], [4.489, 6.747, 22.064], [1.918, 2.888, 22.026]]}, "structure_relaxed_in_r2scan": {"lattice_angstrom": [[7.707, 0.0, 0.0], [0.0, 11.561, 0.0], [1.068, 0.988, 37.609]], "species": ["Ti", "Ti", "Ti", "Ti", "Ti", "Ti", "B", "B", "B", "B", "B", "B", "B", "B", "B", "B", "B", "B", "Ti", "Ti", "Ti", "Ti", "Ti", "Ti", "Ti", "Ti", "Ti", "Ti", "Ti", "Ti", "P", "P", "P", "P", "P", "P", "Ti", "Ti", "Ga", "Ga", "Ga", "Ga", "Ga", "Ga", "P", "P", "P", "P", "P", "P", "Ga", "Ga", "Ga", "Ga", "Ga", "Ga", "P", "P", "P", "P", "P", "P", "Ga", "Ga", "Ga", "Ga", "Ga", "Ga", "P", "P", "P", "P", "P", "P", "Ga", "Ga", "Ga", "Ga", "Ga", "Ga", "P", "P", "P", "P", "P", "P", "Ga", "Ga", "Ga", "Ga", "Ga", "Ga", "P", "P", "P", "P", "P", "P", "Ga", "Ga", "Ga", "Ga", "Ga", "Ga", "P", "P", "P", "P", "P", "P", "Ga", "Ga", "Ga", "Ga", "Ga", "Ga", "P", "P", "P", "P", "P", "P", "Ga", "Ga", "Ga", "Ga", "Ga", "Ga", "P", "P", "P", "P", "P", "P", "P", "Ti", "Ti", "Ti", "Ti", "Ti", "Ti", "Ti", "Ti", "Ti", "Ti", "Ti", "Ti", "B", "B", "B", "B", "B", "B", "B", "B", "B", "B", "B", "B", "Ti", "Ti", "Ti", "Ti", "Ti", "Ti", "Ti", "Ti", "Ti", "Ti", "Ti", "Ti", "B", "B", "B", "B", "B", "B", "B", "B", "B", "B", "B", "B", "Ti", "Ti", "Ti", "Ti", "Ti", "Ti", "Ti", "Ti", "Ti", "Ti", "Ti", "Ti", "B", "B", "B", "B", "B", "B", "B", "B", "B", "B", "B", "B", "Ti", "Ti", "Ti", "Ti", "Ti", "Ti"], "cartesian_positions_angstrom": [[0.862, 10.568, -14.703], [5.971, 0.948, -14.684], [3.437, 8.647, -14.674], [5.994, 6.729, -14.683], [0.866, 4.787, -14.674], [3.418, 2.878, -14.673], [2.194, 1.021, -13.837], [7.319, 2.978, -13.814], [4.769, 10.665, -13.816], [7.348, 8.746, -13.791], [4.768, 4.912, -13.743], [2.223, 6.811, -13.766], [1.394, 2.762, -13.441], [6.573, 4.688, -13.409], [3.965, 0.842, -13.421], [4.019, 6.652, -13.4], [6.577, 10.47, -13.398], [1.43, 8.562, -13.406], [0.159, 0.875, -12.68], [0.204, 6.714, -12.668], [2.764, 10.54, -12.602], [5.325, 8.674, -12.599], [5.256, 2.906, -12.579], [2.796, 4.8, -12.512], [5.495, 5.809, -11.694], [0.262, 3.825, -11.723], [2.564, 1.859, -11.689], [5.324, 11.524, -11.728], [2.767, 7.717, -11.698], [0.201, 9.492, -11.645], [1.357, 11.46, -10.813], [6.733, 1.946, -10.865], [4.103, 9.582, -10.64], [7.675, 5.869, -10.336], [4.578, 1.834, -10.305], [3.492, 5.908, -10.238], [3.346, -0.001, -9.435], [3.262, 3.605, -9.638], [6.319, 9.541, -9.267], [1.619, 9.111, -9.445], [1.413, 1.866, -8.849], [5.709, 5.814, -8.894], [1.659, 5.876, -8.674], [6.708, 1.887, -8.464], [5.845, 11.435, -7.61], [5.812, 3.868, -7.523], [1.975, 11.432, -7.459], [5.745, 7.781, -7.606], [1.964, 3.865, -7.446], [1.862, 7.801, -7.434], [3.921, -0.001, -6.148], [3.909, 3.855, -6.104], [3.859, 7.731, -6.167], [0.008, -0.047, -6.135], [-0.003, 3.877, -6.097], [-0.085, 7.716, -6.143], [3.854, 1.927, -4.769], [3.854, 5.781, -4.769], [3.854, 9.634, -4.769], [0.0, 1.927, -4.769], [0.0, 5.781, -4.769], [0.0, 9.634, -4.769], [5.781, 9.634, -3.406], [5.781, 1.927, -3.406], [5.781, 5.781, -3.406], [1.927, 9.634, -3.406], [1.927, 1.927, -3.406], [1.927, 5.781, -3.406], [5.781, 0.0, -2.044], [5.781, 3.854, -2.044], [5.781, 7.708, -2.044], [1.927, 0.0, -2.044], [1.927, 3.854, -2.044], [1.927, 7.708, -2.044], [0.0, 7.708, -0.681], [0.0, 0.0, -0.681], [0.0, 3.854, -0.681], [3.854, 7.708, -0.681], [3.854, 0.0, -0.681], [3.854, 3.854, -0.681], [0.0, 9.634, 0.681], [0.0, 1.927, 0.681], [0.0, 5.781, 0.681], [3.854, 9.634, 0.681], [3.854, 1.927, 0.681], [3.854, 5.781, 0.681], [1.927, 5.781, 2.044], [1.927, 9.634, 2.044], [1.927, 1.927, 2.044], [5.781, 5.781, 2.044], [5.781, 9.634, 2.044], [5.781, 1.927, 2.044], [1.927, 7.708, 3.406], [1.927, 0.0, 3.406], [1.927, 3.854, 3.406], [5.781, 7.708, 3.406], [5.781, 0.0, 3.406], [5.781, 3.854, 3.406], [3.854, 3.854, 4.769], [3.854, 7.708, 4.769], [3.854, 0.0, 4.769], [7.708, 3.854, 4.769], [7.708, 7.708, 4.769], [7.708, 0.0, 4.769], [3.853, 5.779, 6.137], [3.868, 9.622, 6.131], [3.831, 1.94, 6.131], [7.706, 5.781, 6.081], [7.744, 9.63, 6.158], [7.664, 1.932, 6.155], [5.821, 5.715, 7.46], [1.883, 5.84, 7.459], [5.794, 9.555, 7.49], [1.903, 2.006, 7.488], [5.722, 1.906, 7.541], [1.977, 9.653, 7.544], [5.676, 11.467, 8.847], [2.007, 0.096, 8.848], [5.914, 7.609, 8.851], [1.778, 3.946, 8.856], [5.639, 3.851, 8.904], [2.067, 7.703, 8.904], [-0.014, 0.004, 9.987], [3.68, 4.514, 10.145], [4.023, 7.042, 10.154], [0.128, 7.615, 10.258], [7.568, 3.929, 10.282], [3.84, 11.565, 10.42], [0.392, 9.76, 11.503], [7.279, 1.769, 11.549], [7.674, 5.782, 11.97], [5.059, 1.8, 11.97], [2.571, 9.722, 11.994], [2.676, 3.777, 12.162], [4.984, 7.797, 12.179], [3.837, 5.766, 13.006], [6.466, 3.818, 13.016], [1.196, 7.71, 13.029], [3.837, 11.535, 13.11], [1.399, 1.956, 13.115], [6.316, 9.584, 13.128], [1.279, 4.816, 13.902], [6.37, 6.704, 13.907], [6.407, 0.965, 13.951], [1.236, 10.581, 13.957], [3.937, 2.828, 13.992], [3.701, 8.704, 14.007], [5.088, 4.749, 14.712], [2.491, 6.663, 14.72], [7.594, 8.566, 14.764], [7.676, 2.813, 14.763], [2.507, 0.844, 14.791], [5.029, 10.506, 14.795], [0.682, 6.836, 15.122], [0.714, 1.065, 15.139], [3.288, 4.924, 15.135], [5.898, 2.988, 15.133], [5.799, 8.759, 15.176], [3.238, 10.706, 15.192], [7.087, 4.815, 16.021], [7.057, 10.588, 16.035], [4.486, 6.739, 16.03], [1.941, 2.898, 16.038], [1.885, 8.676, 16.047], [4.502, 0.968, 16.051], [1.906, 0.009, 16.921], [1.924, 5.78, 16.89], [7.08, 1.915, 16.905], [4.479, 9.63, 16.924], [7.057, 7.698, 16.912], [4.497, 3.868, 16.89], [0.693, 9.735, 17.793], [0.707, 3.956, 17.784], [5.841, 0.099, 17.796], [3.263, 7.801, 17.788], [5.838, 5.874, 17.782], [3.278, 2.033, 17.792], [7.627, 11.463, 18.166], [7.634, 5.684, 18.159], [5.07, 1.842, 18.166], [2.487, 9.536, 18.17], [5.057, 7.609, 18.167], [2.502, 3.766, 18.16], [6.404, 9.638, 19.044], [6.408, 3.858, 19.04], [3.84, 0.008, 19.045], [1.266, 7.71, 19.045], [3.839, 5.786, 19.039], [1.272, 1.94, 19.04], [1.268, 10.596, 19.924], [1.269, 4.829, 19.919], [6.407, 0.975, 19.919], [3.834, 8.672, 19.92], [6.411, 6.743, 19.919], [3.842, 2.899, 19.919], [7.63, 8.574, 20.802], [7.627, 2.798, 20.8], [5.061, 10.498, 20.8], [2.498, 6.65, 20.806], [5.063, 4.727, 20.804], [2.489, 0.868, 20.789], [0.697, 1.064, 21.169], [0.703, 6.842, 21.176], [5.835, 2.998, 21.172], [3.271, 10.691, 21.17], [5.838, 8.77, 21.178], [3.271, 4.923, 21.178], [7.065, 10.589, 22.059], [7.051, 4.818, 22.06], [4.486, 0.96, 22.037], [1.921, 8.665, 22.06], [4.495, 6.741, 22.076], [1.915, 2.893, 22.038]]}}], "notes_on_the_results": {"notes": ["in cells 1, 2 and 3 the two interfaces together are rich in the semiconductor's anions, as the search could choose among a face's endings and add atoms; a real contact with fewer to draw on could have another barrier", "the chemical potentials given are in the middle of the range that the two crystals allow; the search could add or remove atoms at those, as if from a reservoir, and the interface energy includes what that gained; had the two crystals been their only source, with pure elements left over, the same cells would give about 2.2 J/m², or less if those elements reacted in turn"]}, "run_times": ["structure search with the learned potential PET-MAD, 4 runs (195 to 220 atoms): 769 to 1,691 s each on 16 vCPUs (AMD EPYC, Intel Xeon).", "r²SCAN relaxation in our DFT code, 3 runs (195 to 213 atoms): 282 to 476 s each on 16 vCPUs (AMD EPYC, Intel Xeon).", "r²SCAN single point in our DFT code (195 atoms): 1,746 s on 16 vCPUs (Intel Xeon).", "r²SCAN single point in our DFT code, 2 runs (209 to 213 atoms): 165 to 174 s each on 16 vCPUs (AMD EPYC)."]}